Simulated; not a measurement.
{"formula": "Co2TiGa", "space_group": "Fm-3m", "property": "relaxed structure and ground state", "method": {"name": "AM05", "program": "VASP 6.6.1", "in_general": "The crystal is relaxed with density functional theory in VASP, a plane-wave PAW code, using AM05, a GGA functional, with spin. DFT starts from a learned potential's guess (PET-MAD or PET-OMat) where that lies near the starting structure, and from the starting structure too where the guess goes far. A few collinear magnetic orders are tried wherever a moment survives, and the relaxation keeps the starting symmetry unless such an order lowers it. All this is at 0 K, for perfectly ordered crystals, without zero-point energy, spin–orbit coupling, a Hubbard U or long-range dispersion forces. VASP gives the energies, forces and stresses, and our own optimiser moves the atoms and the cell, with the stress corrected for the finite cutoff."}, "structure": {"cell": {"a": 5.747}, "sites": [["Co", "8c", 0.25, 0.25, 0.25], ["Ti", "4a", 0, 0, 0], ["Ga", "4b", 0.5, 0.5, 0.5]], "relaxed_in": "AM05", "starting_structure": "a measured one from the Crystallography Open Database", "before_relaxation": {"space_group": "Fm-3m", "cell": {"a": 5.848}, "sites": [["Co", "8c", 0.25, 0.25, 0.25], ["Ti", "4a", 0, 0, 0], ["Ga", "4b", 0.5, 0.5, 0.5]]}}, "values": {"volume_Å3_per_atom": 11.86, "density_g_per_cm3": 8.24, "formation_energy_eV_per_atom": -0.565, "band_gap_eV": 0.0, "magnetic_order": "ferromagnetic", "net_spin_moment_μB_per_formula_unit": 0.94, "largest_atomic_spin_moment_μB": 0.53}, "measured": ["Measured at an unlisted temperature: a = 5.848 Å (Ooiwa, Journal of the Physical Society of Japan 54, 1581, 1985; COD 1525031). The relaxed volume is 5.1% smaller."], "notes_on_the_results": {"notes": ["Relaxed Co₂TiGa: space group Fm-3m, 4 atoms in the primitive cell, 11.86 Å³ per atom, 8.24 g/cm³", "Neighbours: Co has 4 Ti at 2.49 Å, 4 Ga at 2.49 Å and 6 Co at 2.87 Å. Ti has 8 Co at 2.49 Å and 6 Ga at 2.87 Å. Ga has 8 Co at 2.49 Å and 6 Ti at 2.87 Å.", "Formation energy: −0.565 eV per atom, from ferromagnetic hcp Co (space group P6_3/mmc), ω-Ti (space group P6/mmm; AM05 puts this form 16 meV per atom lower than hcp Ti) and α-Ga (space group Cmce).", "Magnetism: ferromagnetic, with a net moment of 0.94 μB per formula unit (μ₀M = 0.230 T). The moments within atomic spheres, whose radii are about 0.4 of each atom's shortest bond and so grow with it, are Co 0.53, Ti −0.08 μB.", "This is the lowest state found from eight collinear starts. On the structure relaxed from parallel spins, rougher runs with fewer k-points give the states these energies in meV per Co, by the share of Co–Co pairs that are opposed: parallel, 0; 1/3 at 2.87 Å, +5.8; no moments, +14.2. With each relaxed and with the full k-points, the best other state lies 5.7 meV per Co higher.", "Band gap (AM05): none, so it is a metal. The density of states at the Fermi level, averaged over about 0.1 eV, is 0.52 per eV per atom. Its spin polarisation is 53%, in favour of the majority spin."]}, "run_times": {"this_calculation": ["VASP, AM05 single point, 9 runs: from 18 s (4 atoms, 8×8×8 k-mesh, spin-polarised, light settings) to 4.4 min (8 atoms, 1,372 k-points, spin-polarised) on 16 vCPUs, summing to 11 min.", "VASP, AM05 single point (16 atoms, 128 k-points, spin-polarised, light settings): 11 min on 32 vCPUs (AMD EPYC).", "The learned potential PET-OMat, finite-difference Hessian to precondition DFT's relaxation, 3 runs: from 10 s (4 atoms) to 10 s (8 atoms) on 4 vCPUs (AMD EPYC), summing to 30 s.", "VASP, AM05 relaxation, 4 runs (spin-polarised, 3 steps): from 81 s (4 atoms, 432 k-points) to 8.7 min (8 atoms, 1,372 k-points) on 16 vCPUs, summing to 15 min.", "VASP, AM05 single point with band energies (4 atoms, 14×14×14 k-mesh, bands at 96 k-points, spin-polarised): 87 s on 16 vCPUs (AMD EPYC).", "Together these used 13 vCPU-hours."]}}